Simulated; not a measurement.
{"formula": "ReB2", "space_group": "P6_3/mmc", "property": "the elastic constants, and the bulk, shear and Young's moduli, in a hybrid", "method": {"name": "small strains in a hybrid, starting from the crystal as relaxed in r²SCANh", "program": "dft", "run_in": "r²SCANh", "as_run": ["The DFT code strained the relaxed crystal in r²SCANh. Its stresses are corrected for a coarse k-mesh by runs of r²SCAN. r²SCAN has next to no gap there, so that correction is rough. With unscreened exchange a metal's shear constants may be further off."], "in_general": "The crystal is strained slightly along each independent direction, in the hybrid that relaxed it and its own magnetic order. Each cell's atoms are relaxed on a coarse k-mesh, and r²SCAN's change of stress on a fine one corrects for that, except in a magnetic or correlated insulator, or where a strain nearly closes r²SCAN's gap. The moduli are Hill's means at 0 K. The DFT code relaxes the crystal and each strained cell's atoms, and gives the stresses. Our own scripts combine them and fit the constants."}, "caution": "Some of these results are doubtful; see the notes after them.", "structure": {"cell": {"a": 2.894, "c": 7.452}, "sites": [["Re", "2c", "1/3", "2/3", 0.25], ["B", "4f", "1/3", "2/3", 0.5481]], "relaxed_in": "r²SCANh", "starting_structure": "a measured one from the Crystallography Open Database"}, "values": {"bulk_modulus_in_GPa": 365, "shear_modulus_in_GPa": 300, "Young's_modulus_in_GPa": 706}, "notes_on_the_results": {"notes": ["The DFT code strained the relaxed crystal in r²SCANh. Its stresses are corrected for a coarse k-mesh by runs of r²SCAN. r²SCAN has next to no gap there, so that correction is rough. With unscreened exchange a metal's shear constants may be further off.", "Elastic constants in GPa (atoms relaxed under strains of about 2%, x along a and y in the plane of a and b): C₁₁ = 694, C₁₂ = 170, C₁₃ = 126, C₃₃ = 1109, C₄₄ = 287.", "A polycrystal, by Hill's mean: bulk modulus 365 GPa, shear modulus 300 GPa, Young's modulus 706 GPa, Poisson's ratio 0.18.", "With 400 k-points on the coarse mesh in place of 324, the bulk and shear moduli are 365 and 300 GPa, and single strains' stiffnesses move by up to 1%.", "Held at the hybrid's lattice and not its own, and with its atoms relaxed, r²SCAN gives a bulk modulus of 365 GPa and a shear modulus of 297 GPa."], "on_the_method": {"caveats": ["With 400 k-points on the coarse mesh in place of 324, the bulk and shear moduli are 365 and 300 GPa, and single strains' stiffnesses move by up to 1%."]}}, "run_times": {"this_calculation": ["r²SCAN relaxation in a fixed cell for the elastic constants, 5 runs (6 atoms, 4,761 k-points): from 6 s (3 steps) to 43 s (4 steps) on 16 vCPUs, summing to 93 s.", "r²SCANh relaxation in a fixed cell for the elastic constants, 4 runs (6 atoms, 324 k-points): from 36 s (2 steps) to 2.2 min (3 steps) on 16 vCPUs, summing to 4.7 min.", "r²SCAN single point for the elastic constants, 10 runs (6 atoms): from 1 s (324 k-points) to 4 s (4,761 k-points) on 4 vCPUs (AMD EPYC), summing to 20 s.", "r²SCAN single point for the elastic constants, 2 runs (6 atoms, 4,761 k-points): 10 to 12 s each on 16 vCPUs (Intel Xeon).", "r²SCANh single point for the elastic constants, 4 runs (6 atoms, 400 k-points): 21 to 24 s each on 16 vCPUs, summing to 90 s.", "Together these used 2.2 vCPU-hours."]}}